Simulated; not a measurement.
{"formula": "TiPt", "space_group": "P2_1/m", "property": "magnetic ground state among collinear orders", "method": {"name": "r²SCAN", "program": "dft", "known_error": "On metals with no moment on V to Ni or in an f shell in our tests, it told rightly whether a magnet has a net moment or is an antiferromagnet in 4 of 7, gave moments to 7 of 18 that have no magnetic order, and made weak magnets' moments several times too large. Its competing phases and elements may have used any of our builds. Put on one zero, their energies agreed within 0.13 meV per atom in nine of ten, but about one magnetic run in fifty ended in another state."}, "notes": ["The moments are spins alone, and a site's is that within a sphere whose radius is about 0.4 of its atom's shortest bond.", "The values with spin–orbit coupling rest on a further run, with no atom moved and the spins started along c. All the others leave it out."], "caution": "Some of these results are doubtful; see the notes after them.", "structure": {"cell": {"a": 2.79, "b": 4.567, "c": 4.888, "beta": 94.6}, "sites": [["Ti", "2e", 0.0653, 0.25, 0.3051], ["Pt", "2e", 0.4783, 0.25, 0.8161]], "relaxed_in": "r²SCAN", "starting_structure": "a calculated one from the Alexandria database"}, "values": {"magnetic_order": "antiferromagnetic", "kind_of_order_is_decided_in_this_method": false, "net_moment_μB_per_formula_unit": 0.0, "site_moments_μB": {"Ti": [0.35, -0.35]}, "with_spin_orbit": {"sizes_of_spin_moments_μB": {"Ti": 0.34}}, "without_it_on_the_same_k_points": {"sizes_of_spin_moments_μB": {"Ti": 0.35}}, "list_of_orders": [{"order": "the ground state's order (spins opposed in none of the Ti–Ti pairs at 3.02 Å, none at 3.73 Å, all at 3.75 Å and all at 4.90 Å)", "energy_meV_per_magnetic_atom": -4.0}, {"order": "spins opposed in all of the Ti–Ti pairs at 3.02 Å, all at 3.73 Å, none at 3.75 Å and all at 4.90 Å", "energy_meV_per_magnetic_atom": -1.8}, {"order": "spins opposed in half of the Ti–Ti pairs at 3.02 Å, half at 3.73 Å, half at 3.75 Å and all at 4.90 Å", "energy_meV_per_magnetic_atom": -0.4}, {"order": "parallel spins", "energy_meV_per_magnetic_atom": 0}]}, "ground_state": {"method": "r²SCAN", "program": "dft", "energy_above_hull_meV_per_atom": 0}, "notes_on_the_results": {"notes": ["By their coarse meshes of k-points, the list's energies can be several meV off.", "The magnetic order is undecided, since the lowest states are too close to rank with confidence. One of them has a net moment of 0.4 μB per formula unit, and the values are for another. Spins are parallel out to 3.01 Å, and opposed in half of the Ti–Ti pairs at 3.75 Å and in none at 4.44 Å. The spins form (001) layers 1.9 to 3.0 Å apart, two up and two down. DFT often gives a metal weak moments that the real one lacks, so this one's may not be real.", "This is the lowest state found from 13 collinear starts. The list's distances and energies, per Ti, are from rougher runs with fewer k-points, on the structure relaxed from parallel spins. With the two compared states relaxed and with the full k-points, this state lies 2.9 meV per Ti below parallel spins. The list leaves out further states, from +1.2 up."]}}